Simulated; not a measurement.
{"formula": "CdF2", "space_group": "Fm-3m", "property": "relaxed structure and ground state", "method": {"name": "PBE", "program": "dft", "in_general": "The crystal is relaxed with density functional theory in a plane-wave PAW code, using PBE, a GGA functional, with spin. DFT starts from a learned potential's guess (PET-MAD or PET-OMat) where that lies near the starting structure, and from the starting structure too where the guess goes far. A few collinear magnetic orders are tried wherever a moment survives, and the relaxation keeps the starting symmetry unless such an order lowers it. All this is at 0 K, for perfectly ordered crystals, without zero-point energy, spin–orbit coupling, a Hubbard U or long-range dispersion forces."}, "values": {"volume_Å3_per_atom": 13.72, "density_g_per_cm3": 6.07, "formation_energy_eV_per_atom": -2.175, "band_gap_eV": 2.92, "least_direct_gap_eV": 3.47, "magnetic_order": "none"}, "structure": {"cell": {"a": 5.481}, "sites": [["Cd", "4a", 0, 0, 0], ["F", "8c", 0.25, 0.25, 0.25]], "relaxed_in": "PBE", "starting_structure": "a measured one from the Crystallography Open Database", "before_relaxation": {"space_group": "Fm-3m", "cell": {"a": 5.388}, "sites": [["Cd", "4a", 0, 0, 0], ["F", "8c", 0.25, 0.25, 0.25]]}}, "measured": ["Measured at an unlisted temperature: a = 5.388 Å (Wyckoff, Crystal Structures, volume 1, 1963; COD 9009006). The relaxed volume is 5.3% larger."], "notes_on_the_results": {"notes": ["Relaxed CdF₂: space group Fm-3m, 3 atoms in the primitive cell, 13.72 Å³ per atom, 6.07 g/cm³", "Neighbours: Cd has 8 F at 2.37 Å [CdF₈ cube]. F has 4 Cd at 2.37 Å. The shortest Cd–Cd distance is 3.88 Å.", "Formation energy: −2.175 eV per atom, from hcp Cd (space group P6_3/mmc) and F₂ molecules.", "Magnetism: no moments survive from a start with parallel spins.", "Band gap (PBE): 2.92 eV, indirect, from W to Γ. The least direct gap is 3.47 eV, at Γ."]}, "run_times": {"this_calculation": ["PBE single point, 2 runs (3 atoms): 1 s (6×6×6 k-mesh, spin-polarised) and 2 s (1,024 k-points) on 4 vCPUs (Intel Xeon).", "PBE relaxation (3 atoms, 6×6×6 k-mesh, 5 steps): 3 s on 4 vCPUs (Intel Xeon).", "PBE single point with band energies, 2 runs (3 atoms, 6×6×6 k-mesh): 1 s (bands at 15 k-points) and 2 s (bands at 68 k-points) on 4 vCPUs (Intel Xeon).", "Together these used 36 vCPU-seconds."]}}